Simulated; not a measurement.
{"property": "capture of carriers at a defect's level", "host": "α-Al₂O₃", "formula": "Al2O3", "space_group": "R-3c", "defect": "an interstitial Al", "symbol": "Al_i", "level": "(+3/+2)", "series": ["Capture at the levels of Al_i in α-Al₂O₃", "Capture at the (+3/+2) level of Al_i in α-Al₂O₃, alone and with a neighbouring defect", "Capture at the (+3/+2) level of interstitials in α-Al₂O₃", "Capture at the (+3/+2) level of interstitial Al, in several hosts"], "method": "Every value is calculated by DFT, and not measured, in our plane-wave PAW DFT code. Each is under its method's name: the screened hybrid HSE06; DD-r²SCAN, which is r²SCAN with a share of 1/ε∞ = 0.322 of unscreened exact exchange; the middle-range hybrid HISS; or plain r²SCAN, whose gap is too narrow. The cell has 190 sites, on r²SCAN's lattice, with one mean-value k-point and smooth cutoffs centred on 510 eV (HSE06 and HISS) and 540 eV (DD-r²SCAN and r²SCAN). Each charge's start came from a search of many sites, shapes and spins in r²SCAN and HSE06. HSE06 relaxed those starts. To find two states that a downhill path joins, one charge's structure is then given the other charge and relaxed. Each method relaxed both states at those spins, and followed each along the line through the minima, with closed shells kept unpolarised. Lower electronic states were searched for at both minima's structures, and not at the other points. The points take a looser SCF tolerance than the default, which moved a test's energy by under 0.2 meV. Where the carrier leaves its orbital on the defect, the difference of the two curves is extended as a straight line. Levels have Kumagai and Oba's correction (Phys. Rev. B 89, 195205), and count from that method's own band edges. The ions beyond the cell are added, as a second vibration that a point charge displaces, to the relaxation energies, Huang–Rhys factors, light, barriers and cross-sections. Cross-sections follow Alkauskas, Yan and Van de Walle (Phys. Rev. B 90, 075202), on each method's anharmonic curves. All take HSE06's electron–phonon coupling with the bands within 26 meV of the edge, uncorrected for the cell's charge, and a point charge's Sommerfeld factor at HSE06's harmonic mean mass. That analysis is by our own code. There is no spin–orbit coupling, dispersion term, vibrational entropy or narrowing of the gap by vibrations.", "lab_check": {"result": "This kind missed most of the marks that were set before it was compared with measurements. Only its levels passed. The figures are HSE06's, mostly for Si, Ge and GaN, and no gate oxide or silicon nitride was checked.", "levels": "Passed in HSE06 and DD-r²SCAN, and missed in the other two. 55 of 57 were found, and missed by 0.13 eV on average (10% of the gap), and by up to 0.67. DD-r²SCAN's missed by 0.13, HISS's by 0.18 and r²SCAN's by 0.28. Differences within a host missed by 0.14 eV, which is 90% of their mean size, though those over 0.2 eV had the right sign in 93% of pairs. The only three in oxides (Ga₂O₃ and ZnO) were all about 0.4 eV too shallow (34 to 71% of their depth). HSE06's gaps of GaN and AlN are 8% too narrow, and the other hybrids' 5 to 16% too wide. Oxides' gaps may be further off.", "relaxation_energies": "Missed. 20 were too large by 0.17 eV on average (53% of the measured mean), as an offset and not a factor, and the other hybrids' were larger still. In GaN about 0.07 eV of that comes from how the measured ones are defined. Changes within a host were good to 28%, and those over 0.1 eV had the right sign in 96% of pairs. Ten phonon energies were 37% too low, largely as they leave out the ions beyond the cell.", "light": "Missed. All 16 energies were too low, by 0.45 eV on average (17%; DD-r²SCAN's missed by 12% and HISS's by 11%) and by up to 1.3 in ZnO, though changes over 0.2 eV within a host all had the right sign. Ten widths in GaN were within 11% on average, but their order was unreliable.", "cross_sections": "Missed badly. 30 of 44 got a value. The 16 that release under three times their relaxation energy were off by a median factor of 10, and by up to 10⁵. The other 14 were off by a median factor of about 6,000, and by up to 10¹⁰ or more, nearly all too low, as were all 7 at attractive centres.", "barriers": "Missed. The cross-sections' own had a value for only 11, which missed by 0.02 eV on average, or as much as their size. Of the 16 classical barriers on the curves, 8 were under 0.1 eV, and the rest were 0.12 to 2.3 eV. So a high barrier or a small cross-section here doesn't show that the real capture is slow."}, "known_error": "A random sample, of 69 levels of 25 defects, was repeated in HSE06 in a cell about twice as large, at one k-point. In gaps over 2 eV the levels moved by 0.3% of the gap on average, the relaxation energies by 1.5% of their mean and the barriers by 5% of theirs. In narrower gaps those were 1.3%, 7% and 27%, the last mostly in a few cases. Cross-sections typically moved under twofold, but at worst by over 10⁵ (in Ge). By the later, fuller set of those repeats, about one in nine distances between the minima, and one in seven Huang–Rhys factors, moved by 10% or more. Searching 26 crossings in all coordinates changed their barriers by about 20% of their mean, and lowered 5 by over 0.1 eV. In a small cell, VASP's HSE06 repeated 172 sums of the two relaxation energies to 0.3% of their mean in the wider gaps, and to 0.5% in the narrower. In one more it ended in another electronic state, and was 55% higher. A barrier that rests on an extended curve is rough. Searching 47 defects again, with three times the random moves, found a state that was over 0.1 eV lower at 5 of their 154 stable charges (3%), all in oxides.", "definitions": "Q is the mass-weighted distance along the straight line from the higher charge's minimum (x = 0) to the lower's (x = 1). A charge's relaxation energy is its energy at the other's structure above its own minimum. Its phonon energy is from the cell's curvature along Q about that minimum, and its Huang–Rhys factor counts the phonons in its relaxation. A barrier on the curves is the least classical energy at which the two states meet, with the carrier at its band's edge. Tunnelling or a crossing off the line can make a real activation energy far lower, and a repulsive centre's field adds to it. Marcus's is (released − λ)²/4λ, for the mean relaxation energy λ, where the two are within twofold. A capture is inverted if it releases more than the final charge's relaxation energy. Light's energies are vertical ones, between the level and that band's edge. They're given where they lie in the gap and both charges keep the carrier on the defect, and don't show that it glows. A width is at half height, for a Gaussian. It takes one vibration along the line for all those in the cell, and so is narrower than they would give wherever soft and stiff ones both take part. A cross-section is for direct capture by many phonons alone, into one final structure, and is the coefficient over √(3kT/m), with the density-of-states mass. It leaves out capture through excited or hydrogen-like states, other vibrations, Auger capture and light, so a real one can be far larger. The carrier is taken to be in its band, though many oxides trap holes by themselves. A host's atom between the sites, with an empty site beside it, has sometimes just swung aside by about 1 Å, with its bonds whole. A small v is a vacancy.", "notes_with_values_in_HSE06_unless_they_name_another_method": ["Some of these results are doubtful; see the notes after them."], "band_gap_eV": {"HSE06": 8.11, "DD-r²SCAN": 10.15, "HISS": 9.45, "r²SCAN": 7.15}, "level_above_valence_band_eV": {"HSE06": 6.91, "DD-r²SCAN": 8.02, "HISS": 7.7, "r²SCAN": 6.07}, "distance_between_the_minima_u½Å": {"HSE06": 2.76, "DD-r²SCAN": 2.87, "HISS": 2.87, "r²SCAN": 2.75}, "longest_move_of_an_atom_Å": {"HSE06": 0.29, "DD-r²SCAN": 0.3, "HISS": 0.3, "r²SCAN": 0.29}, "part_of_each_relaxation_energy_from_ions_beyond_the_cell_eV": 0.39, "states": [{"charge": 3, "net_spin_μB": 0, "structure_in_HSE06": "One Al lies between the sites, with 6 O at 1.85 Å and 2 Al at 2.31 Å.", "relaxation_energy_eV": {"HSE06": 3.1, "DD-r²SCAN": 3.34, "HISS": 3.36, "r²SCAN": 3.06}, "phonon_energy_meV": {"HSE06": 61, "DD-r²SCAN": 61, "HISS": 61, "r²SCAN": 61}, "Huang_Rhys_factor": {"HSE06": 48.0, "DD-r²SCAN": 52.0, "HISS": 52.0, "r²SCAN": 48.0}}, {"charge": 2, "net_spin_μB": 1, "structure_in_HSE06": "One Al lies between the sites, with 6 O at 1.91 to 1.99 Å and 2 Al at 2.25 to 2.38 Å.", "relaxation_is_a_rough_one_from_an_extended_curve_in": "HSE06, DD-r²SCAN, HISS and r²SCAN", "relaxation_energy_eV": {"HSE06": 2.38, "DD-r²SCAN": 3.27, "HISS": 3.34, "r²SCAN": 2.87}, "phonon_energy_meV": {"HSE06": 56, "DD-r²SCAN": 58, "HISS": 59, "r²SCAN": 56}, "Huang_Rhys_factor": {"HSE06": 39.0, "DD-r²SCAN": 53.0, "HISS": 54.0, "r²SCAN": 48.0}}], "electron_capture": {"reaction": "Al_i(+3) + e⁻ → Al_i(+2)", "centre": "attractive", "energy_released_eV": {"HSE06": 1.2, "DD-r²SCAN": 2.13, "HISS": 1.75, "r²SCAN": 1.08}, "barrier_rests_on_an_extended_curve_in": "HSE06, DD-r²SCAN, HISS and r²SCAN", "barrier_on_the_curves_eV": {"HSE06": "0.2 to 0.3, by where the extension begins"}, "Marcus's_barrier_eV": {"HSE06": 0.22, "DD-r²SCAN": 0.1, "HISS": 0.19, "r²SCAN": 0.3}, "absorbed_light_that_frees_the_carrier_eV": {"HSE06": 4.3, "DD-r²SCAN": 5.47, "HISS": 5.11, "r²SCAN": 4.14}, "doubts_on_the_cross_section": "An attractive centre often captures much faster through its hydrogen-like states. A value over 1.1e-13 cm² passes what s-wave scattering allows at 300 K, so it only shows that the capture is very fast.", "direct_multiphonon_cross_section_at_300_K_cm²": {"DD-r²SCAN": 4.2e-13, "HISS": 1.6e-14, "r²SCAN": 5.1e-16}, "its_range_among_the_hybrids_in_decades": 1.4, "in_HSE06": {"coupling_eV_per_u½Å": 0.28, "coupling_taken_at": "Al_i(+2)", "Sommerfeld_factor_at_300_K": 30.0}}, "hole_capture": {"reaction": "Al_i(+2) + h⁺ → Al_i(+3)", "centre": "repulsive", "energy_released_eV": {"HSE06": 6.91, "DD-r²SCAN": 8.02, "HISS": 7.7, "r²SCAN": 6.07}, "barrier_on_the_curves_eV": {"DD-r²SCAN": "over 2.5", "HISS": "over 2.5"}, "Marcus's_barrier_eV": {"HSE06": 1.59, "DD-r²SCAN": 1.68, "HISS": 1.41, "r²SCAN": 0.81}, "emitted_light_eV": {"HSE06": 3.81, "DD-r²SCAN": 4.68, "HISS": 4.34, "r²SCAN": 3.01}, "its_width_at_0_K_eV": {"HSE06": 0.95, "DD-r²SCAN": 0.97, "HISS": 0.97, "r²SCAN": 0.94}, "doubts_on_the_cross_section": "A point charge overstates the repulsion of so heavy or weakly screened a carrier.", "direct_multiphonon_cross_section_at_300_K_cm²": {"HSE06": "under 1e-24", "DD-r²SCAN": "under 1e-24", "HISS": "under 1e-24", "r²SCAN": "under 1e-24"}, "in_HSE06": {"coupling_eV_per_u½Å": 0.022, "coupling_taken_at": "Al_i(+2)", "Sommerfeld_factor_at_300_K": 5.9e-06}}, "agreement_between_methods": {"the_level_lies": {"in the gap's upper half": "HSE06, DD-r²SCAN, HISS and r²SCAN"}, "the_lower_barrier_on_the_curves_is": {"the electron's": "DD-r²SCAN, HISS and r²SCAN"}, "the_electron's_capture_is": {"not inverted": "HSE06, DD-r²SCAN, HISS and r²SCAN"}, "the_hole's_capture_is": {"inverted": "HSE06, DD-r²SCAN, HISS and r²SCAN"}, "range_of_λ_among_the_hybrids_as_percent_of_its_mean": 19}, "atoms_in_HSE06": {"orbital_that_takes_the_carrier": "By Löwdin's projections at x = 0.5 and one k-point, which can make like atoms differ, it has 25% on Al2 (mostly s), 10% on Al1 (mostly p), 9% on O6 (mostly p), 8% on O2 (mostly p) and 8% on O4 (mostly p), and 9% on the half of the atoms that is furthest from the defect.", "bonds_and_near_distances_that_change_most_Å_from_+3_to_+2": ["O6–Al2 1.963 → 2.291", "O2–Al2 1.963 → 2.290", "O4–Al2 1.964 → 2.289", "O2–Al5 2.120 → 1.909", "O6–Al6 2.120 → 1.909", "Al4–O4 2.119 → 1.910"], "columns": "atom | place at x = 0, in Å from the defect's middle | move to x = 1, in Å | moments at x = 0 and 1, in μB", "nearest_atoms": ["Al1 | 0.00 0.00 0.00 | 0.00 0.00 0.17 | 0.00 0.19", "O1 | 0.73 1.33 -1.06 | -0.02 0.00 0.06 | 0.00 0.00", "O2 | 1.52 0.04 1.06 | 0.28 0.06 -0.06 | 0.00 0.12", "O3 | -1.52 -0.04 -1.06 | 0.01 -0.02 0.06 | 0.00 0.00", "O4 | -0.79 1.30 1.06 | -0.19 0.22 -0.06 | 0.00 0.12", "O5 | 0.79 -1.30 -1.06 | 0.01 0.01 0.06 | 0.00 0.00", "O6 | -0.73 -1.33 1.06 | -0.09 -0.27 -0.06 | 0.00 0.12", "Al2 | 0.00 0.00 2.31 | 0.00 0.00 0.11 | 0.00 0.28", "Al3 | 0.00 0.00 -2.31 | 0.00 0.00 0.10 | 0.00 0.00", "Al4 | -2.45 1.43 -0.26 | 0.02 0.04 0.01 | 0.00 0.01", "Al5 | 2.46 1.40 -0.26 | 0.02 -0.04 0.01 | 0.00 0.01", "Al6 | -0.01 -2.83 -0.26 | -0.04 0.00 0.01 | 0.00 0.01"]}, "curves_in_HSE06": {"columns": "x | Q in u½Å | the cell's energy in eV above its own minimum, of Al_i(+3) | of Al_i(+2). Brackets mark a point that the curve leaves out, as one charge's electrons are changing their state there or before it, and a dash one that wasn't obtained.", "points": ["-0.78 | -2.15 | 2.635 | (3.196)", "-0.59 | -1.64 | 1.428 | (2.000)", "-0.40 | -1.12 | 0.623 | (1.202)", "-0.21 | -0.59 | 0.164 | (0.744)", "0.00 | 0.00 | 0.000 | (0.566)", "0.25 | 0.69 | 0.197 | (0.666)", "0.50 | 1.38 | 0.745 | 0.585", "0.75 | 2.07 | 1.593 | 0.177", "1.00 | 2.76 | 2.706 | 0.000", "1.23 | 3.39 | 3.927 | 0.155", "1.45 | 4.00 | 5.283 | 0.600", "1.68 | 4.66 | 6.920 | 1.397", "1.94 | 5.35 | 8.850 | 2.596"]}, "host_crystal": {"primitive_cell_Å": ["-4.7596 0.0000 0.0000", "2.3798 -4.1219 0.0000", "-2.3798 1.3740 4.3321"], "supercell_matrix": [[-2, -3, -1], [0, 2, -1], [3, 0, -1]], "nearest_image_Å": 12.7, "means_over_directions_in_r²SCAN": {"optical_permittivity": 3.1, "static_permittivity": 10.1, "mean_longitudinal_optical_phonon_meV": 108}, "masses_of_one_band_and_valley_in_HSE06": {"electron": {"density_of_states": 0.38, "harmonic_mean": 0.38}, "hole": {"density_of_states": 2.1, "harmonic_mean": 0.9}}}, "notes_on_the_results": {"notes_with_values_in_HSE06_unless_they_name_another_method": ["Al_i(+2) is never the lowest charge (a negative U), by at least 0.38 eV: +3 and +1 are equal at 6.53 eV from the valence band's edge."]}, "run_times": ["HSE06 relaxation and search for lower electronic states in our DFT code, 3 runs (191 atoms): 17 to 20 s each on one H100.", "HSE06 in our DFT code: both charges' relaxations, the points of both curves, and the searches for lower electronic states (191 atoms): 131 s on one H100.", "HSE06 relaxation of the perfect supercell, and band edges in the primitive cell, in our DFT code (190 atoms): 22 s on one H200.", "HSE06 electron–phonon couplings with the band edges in our DFT code (191 atoms): 75 s on one H100.", "DD-r²SCAN in our DFT code: both charges' relaxations, the points of both curves, and the searches for lower electronic states (191 atoms): 200 s on one H100.", "DD-r²SCAN relaxation of the perfect supercell, and band edges in the primitive cell, in our DFT code (190 atoms): 14 s on one H200.", "HISS in our DFT code: both charges' relaxations, the points of both curves, and the searches for lower electronic states (191 atoms): 176 s on one H100.", "HISS relaxation of the perfect supercell, and band edges in the primitive cell, in our DFT code (190 atoms): 28 s on one H200.", "r²SCAN in our DFT code: both charges' relaxations, the points of both curves, and the searches for lower electronic states (191 atoms): 669 s on 32 vCPUs (AMD EPYC 9755).", "r²SCAN relaxation of the perfect supercell, and band edges in the primitive cell, in our DFT code (190 atoms): 12 s on 32 vCPUs (AMD EPYC)."]}